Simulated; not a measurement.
{"formula": "RaMn2Cm2O7", "space_group": "I4/mmm", "property": "plasma frequency and Fermi velocity", "method": {"name": "r²SCAN+U (U = 1.7 eV on Mn)", "program": "The DFT code and BoltzTraP2 26.3.1", "known_error": "In our tests on 28 metals, its plasma frequencies missed the measured ones by 13% in the median and were mostly too high, most of all in the magnets Fe and FeSn, at 1.7 and 2.6 times the measured."}, "notes": ["BoltzTraP2 interpolated the bands from 180 irreducible k-points. The sums over the Fermi surface are at 300 K, without spin–orbit coupling. The plasma frequency is Drude's, unscreened. All electrons are taken to have one mean free path λ, which isn't calculated. Correlations that make electrons heavier are left out.", "In reality an actinide's 5f bands are much changed by spin–orbit coupling and by correlation, which are left out, so these figures are only a rough guide wherever those bands reach the Fermi level.", "These figures depend on the U, and this method can leave a real Mott insulator metallic.", "These are the figures of the magnetic order that is given, and can change much with that order.", "The remaining notes are on the crystal's structure and ground state.", "Nearly all the compounds of Cm and Ra from which the hull is built are copies of like elements' compounds, so a missing competing phase is likelier than usual.", "r²SCAN+U can choose the wrong magnetic order, or give one to a crystal that really has none."], "caution": "Some of these results are doubtful; see the notes after them.", "values": {"plasma_frequency_eV": 2.26, "rms_fermi_velocity_1e5_m_per_s": 5.77, "resistivity_times_mean_free_path_1e-16_ohm_m2": 57.2, "lowest_plasma_frequency_eV": 0.02, "highest_plasma_frequency_eV": 2.77, "resistivity_times_mean_free_path_along_best_axis_1e-16_ohm_m2": 38.1, "resistivity_times_mean_free_path_along_worst_axis_1e-16_ohm_m2": null}, "structure": {"cell": {"a": 3.944, "c": 20.395}, "sites": [["Ra", "2a", 0, 0, 0], ["Mn", "4e", 0, 0, 0.3977], ["Cm", "4e", 0, 0, 0.1827], ["O", "2b", 0, 0, 0.5], ["O", "4e", 0, 0, 0.293], ["O", "8g", 0, 0.5, 0.1107]], "relaxed_in": "r²SCAN+U (U = 1.7 eV on Mn)", "starting_structure": "a guess, made by putting other elements into another crystal's structure, with its cell estimated from like compounds, by learned potentials and a fit to DFT's volumes"}, "ground_state": {"method": "r²SCAN+U", "program": "dft", "energy_above_hull_meV_per_atom": 21, "magnetic_order": "antiferromagnetic", "kind_of_order_is_decided_in_this_method": false}, "notes_on_the_results": {"notes": ["The plasma frequency is 2.77 eV in the ab plane and 0.02 along c, with a root mean square of 2.26. On their own k-mesh, these sums have 0.078 states per eV and atom at the Fermi level.", "The resistivity times λ is 38.1 × 10⁻¹⁶ Ω m² in the ab plane and over 100000 along c, with a harmonic mean of 57.2. A product of over 999 isn't given as a value, since it is only rough, and the k-mesh's noise can make it far too low.", "A plasma frequency under 0.2 eV may be mostly the k-mesh's noise.", "The remaining notes are on the crystal's structure and ground state.", "The crystal comes out as a metal with its U, which suits insulators: a U favours moments, and an order of charges or orbitals that would open a gap can be missed."]}, "run_times": {"this_property": ["r²SCAN+U single point with band energies, 5 runs (24 atoms, 392 k-points, spin-polarised): from 71 s (bands at 180 k-points) to 3.5 min (bands at 320 k-points) on 16 vCPUs, summing to 11 min.", "BoltzTraP2, band interpolation and Boltzmann transport, 3 runs (24 atoms, 6 bands): from 4 s (180 irreducible k-points) to 5 s (84 irreducible k-points) on 4 vCPUs (Intel Xeon), summing to 14 s.", "Together these used 2.9 vCPU-hours."]}}